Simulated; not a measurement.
{"formula": "VPtGe", "space_group": "P2_1/m", "property": "electric field gradients and quadrupole couplings", "method": {"name": "r²SCAN", "program": "dft", "known_error": "These runs use the DFT code's usual PAW data, as the ground state did."}, "notes": ["The gradients are for atoms at rest. Vzz is the tensor's principal value of largest size. A coupling is the size of eQVzz/h, for the isotope's tabulated quadrupole moment Q (Stone, IAEA, INDC(NDS)-0833, 2021).", "Spin–orbit coupling is left out, which can move the gradients at and beside Pt. In our tests it moved some heavy elements' by next to nothing, and Bi's in Bi₂Se₃ by over half.", "We haven't compared a gradient at Pt with measurement, so the known error doesn't cover it.", "The gradients are those of the magnetic state, whose order, uneven filling of the orbitals or slight distortion can give a site a gradient or an asymmetry that the structure's symmetry forbids. Where it makes a site's atoms differ, the largest is given. An NQR line leaves out the hyperfine field of that order, which would split it."], "caution": "Some of these results are doubtful; see the notes after them.", "values": {"sites": {"V": {"Vzz_1e21_V_per_m2": -0.52, "asymmetry": 0.51, "isotope": "51V", "quadrupole_coupling_size_MHz": 0.655, "highest_NQR_line_MHz": 0.137}, "Pt": {"Vzz_1e21_V_per_m2": -18.5, "asymmetry": 0.52, "Vzz_axis": "towards a neighbouring Ge"}, "Ge": {"Vzz_1e21_V_per_m2": -8.23, "asymmetry": 0.34, "isotope": "73Ge", "quadrupole_coupling_size_MHz": 39.0, "highest_NQR_line_MHz": 6.44}}}, "structure": {"cell": {"a": 3.985, "b": 3.52, "c": 6.422, "beta": 100.19}, "sites": [["V", "2e", 0.245, 0.25, 0.4966], ["Pt", "2e", 0.8163, 0.25, 0.8329], ["Ge", "2e", 0.6682, 0.25, 0.1948]], "relaxed_in": "r²SCAN", "starting_structure": "a calculated one from the Alexandria database"}, "ground_state": {"method": "r²SCAN", "program": "dft", "energy_above_hull_meV_per_atom": 67, "magnetic_order": "antiferromagnetic"}, "notes_on_the_results": {"notes": ["By Löwdin's projections in the DFT code, Pt's d orbitals hold 8.95 electrons, and dxy + dx²−y² − (dxz + dyz)/2 − dz² is +0.03, with z along the axis of Vzz. These counts move charge from anions to cations, so they compare only between sites with like neighbours, and to about 0.03 electron. A positive imbalance makes Vzz more positive, but uneven p orbitals, which aren't counted, often outweigh it.", "The gradient at Pt is what is left of large parts that cancel.", "At V and Ge, a coarser mesh of k-points may change the gradient by up to a quarter, or by 0.04 × 10²¹ V/m² where it is small.", "The remaining notes are on the crystal's structure and ground state.", "The crystal lies 67 meV per atom above another structure of this formula, one built by analogy with a form of NbPtGe, in space group Pnma.", "Only some starts reach its moments, and DFT often gives such a metal moments that the real one lacks, so this one's may not be real."]}, "run_times": {"this_property": ["r²SCAN single point with electric field gradients (6 atoms, 4,480 k-points, spin-polarised): 3.6 min on 16 vCPUs (Intel Xeon).", "r²SCAN single point with electric field gradients on a coarser k-mesh as a check (6 atoms, 2,080 k-points, spin-polarised): 48 s on 16 vCPUs (Intel Xeon).", "r²SCAN single point (6 atoms, 960 k-points, spin-polarised): 68 s on 16 vCPUs (AMD EPYC).", "Together these used 88 vCPU-minutes."]}}